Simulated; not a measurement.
{"formula": "WO3", "space_group": "P2_1/c", "property": "point defect", "of": {"defect": "W vacancy"}, "method": {"name": "r²SCAN supercell at one k-point, searched from several starting structures in PBEsol, relaxed in VASP, given its energies by single points in our DFT code, corrected for its size, and set against HSE06's band edges, with VASP's changes of energy in a larger supercell of 160 atoms", "program": "VASP 6.6.1 for the supercells' structures, with our DFT code for their energies, our DFT code for the band edges and the permittivity, and pydefect 0.10.1 for the correction", "known_error": "This sort of defect wasn't checked systematically, but donors' levels deeper than 0.1 eV were 0.4 eV from measured ones on average, and anion vacancies' 0.6 eV; formation energies were 0.5 eV off for Schottky and Frenkel pairs, nearly all in halides, and a like calculation of neutral oxygen vacancies was 0.8 eV off; those tests had no larger supercell. All those tests but the oxygen vacancies' had VASP's energies for the supercells, and not our DFT code's. The cells weren't relaxed again in our DFT code, which would usually change the energies only slightly."}, "notes": ["Charges from +2 to −6 were calculated, in a supercell of 64 atoms whose images lie 10.4 Å apart. There, at one mean-value k-point, away from Γ, VASP relaxed 83 defect structures with PBEsol, and then, with r²SCAN, the best at each charge that the defect held. A relaxation stops, often at its first step in the second functional, once it is predicted to gain under 4 meV more in the first or 8 meV in the second, and that gain is counted. One that runs out of steps may have up to 50 meV left. The size correction (after Kumagai and Oba) uses a static permittivity of 10 to 60 by axis.", "O₂ is taken as no richer than at 1000 K and 1 bar, and all else is at 0 K.", "The remaining notes are on the crystal's structure and ground state.", "The gap in r²SCAN is typically 20 to 30% too narrow, by our tests."], "caution": "Some of these results are doubtful; see the notes after them.", "values": {"host_band_gap_eV": 3.09, "stable_charges": null, "transition_levels": [{"charges": "+2/+1", "above_valence_band_eV": null, "below_conduction_band_eV": null}, {"charges": "+1/0", "above_valence_band_eV": null, "below_conduction_band_eV": null}, {"charges": "0/-2", "above_valence_band_eV": null, "below_conduction_band_eV": null}, {"charges": "-2/-6", "above_valence_band_eV": 2.43, "below_conduction_band_eV": 0.65}], "formation_energy_with_fermi_level_at_valence_band_top_eV": {"+2": null, "+1": null, "0": null, "-1": 9.59, "-2": 10.84, "-3": 13.79, "-4": 16.44, "-6": 20.57}, "formation_energy_with_fermi_level_in_mid_gap_eV": null, "growth_for_these_energies": {"favours_the_defect": "most", "chemical_potentials_from_elements_at_0_K_eV": {"W": -5.95}, "in_equilibrium_with": ["O₂ gas at 1000 K and 1 bar"]}, "opposite_growth": {"chemical_potentials_from_elements_at_0_K_eV": {"W": -2.36}, "in_equilibrium_with": ["solid W₉O₂₆ (structure by analogy)"], "adds_to_formation_energy_eV": 3.6}, "unpaired_electrons": {"+2": 0, "+1": 1, "0": 0, "-2": 2, "-6": 0}}, "structure": {"cell": {"a": 5.285, "b": 5.193, "c": 7.742, "beta": 91.37}, "sites": [["W", "4e", 0.2458, 0.2351, 0.2139], ["O", "4e", 0.0395, 0.5372, 0.2827], ["O", "4e", 0.2482, 0.1849, 0.4941], ["O", "4e", 0.4687, 0.5315, 0.7173]], "relaxed_in": "r²SCAN", "starting_structure": "a calculated one from the Materials Project"}, "ground_state": {"method": "r²SCAN", "program": "our DFT code", "energy_above_hull_meV_per_atom": 0, "magnetic_order": "none"}, "notes_on_the_results": {"notes": ["Aligned by the mean electrostatic potential, HSE06's valence-band top lies 0.68 eV below r²SCAN's, and its conduction-band bottom 0.28 eV above r²SCAN's, whose gap is 2.12 eV with the supercell's settings. These values leave out spin–orbit coupling, which narrows the ground state's gap by 0.02 eV. Unless it is said below, a deep level stays put while those edges move, so its depth changes by that edge's shift.", "The formation energies and levels are from single points in our DFT code with r²SCAN, at the same k-point, on the structures that VASP relaxed: the perfect cell's and the defect's at charges of +2, +1, 0, −1, −2, −3, −4, −5 and −6, and also as the trapped hole distorts it. The elements' energies are our DFT code's too, as the chemical potentials are. The structures, the spins, the orbitals that decide which states count, the changes in the larger supercell and the relaxation that follows a capture are VASP's. So are r²SCAN's own gap and band edges above.", "With r²SCAN, VASP also relaxed the states that are stable or nearly so in a larger supercell, of 160 atoms whose images lie 13.9 Å apart, and corrected them likewise. That changed their energies by −0.02 eV at +2, +0.22 eV at 0, 0.00 eV at −1, +0.01 eV at −2, −0.25 eV at −3, −0.44 eV at −4, +0.63 eV at −5 and −0.28 eV at −6. The results include those changes, while the structures, the relaxation that follows a capture and the energy of any state that wasn't run there are the first cell's. Counting from the valence-band top, the first cell alone gave (+2/+1) at 1.16 eV; (+1/−2) at 1.52 eV; (−2/−6) at 2.50 eV. Not all of that is settled. A still larger cell might move (+2/+1) by up to as much again, either way.", "Not every state passed its checks in the larger supercell: at a charge of +1, the spin lay on other atoms there, or was shared otherwise among them. So that cell gives no settled energy at a charge of +1. Any figure for that charge is only rough, and takes its change from the nearest states that passed, as +0.10 eV at +1. That leaves the list of stable charges, the formation energy in mid-gap and the levels (+2/+1) and (+1/−2) unsettled.", "The structure changes from the first supercell to the larger, by about 0.3 Å at a charge of −5 and 0.3 Å at a charge of −6. So the energy at such a charge is that of the new form, while any structure that is described for it is the first cell's, which a larger crystal may not have.", "At so high a charge as −3, −4, −5 and −6, a cell of twice the volume isn't known to be more accurate than the first, so what rests on its change there is less sure.", "The level (−2/−6) takes more than one electron at once (negative U), and there the charge −3 lies 0.52 eV higher, −4 lies 0.73 eV higher and −5 lies 0.50 eV higher with its hole self-trapped (and its self-interaction taken out).", "At a charge of −6, its 5 nearest O (at first 1.75 to 2.00 Å away) move about 0.2 Å outwards. At a charge of −2, with two unpaired electrons and 97% of the atoms' spin on two O, one O atom nearby moves 1.3 Å, and then has 1 O at 1.23 Å. At a charge of +1, with one unpaired electron and 85% of the atoms' spin on two O, one O atom nearby moves 1.3 Å towards the site, and then has 1 O at 1.23 Å, while one other O atom moves 1.2 Å, and 4 atoms have between them formed 2 O–O bonds of 1.23 to 1.35 Å. At a charge of +2, one O atom nearby moves 1.5 Å, and then has 1 O at 1.26 Å, while one other O atom moves 1.4 Å towards the site, and 4 atoms have between them formed 2 O–O bonds of 1.25 Å.", "At a charge of 0 it or the atoms near it can rearrange, but the best such structure that was found seems to miss being stable by 0.22 eV (which isn't settled) where it comes nearest: one O atom nearby moves 1.9 Å, into the empty site, and then has 2 O at 1.29 Å.", "No figures are given for its capture of a hole at a charge of 0, since the larger supercell changed the energies of the two charges very unequally, but the atoms' relaxation between them was calculated only in the smaller one.", "At a charge of −4 or above, the vacancy's holes can bond the anions around it in many ways. So further starting structures brought those anions together, or moved one towards the empty site. The most promising new structures, if any, were also relaxed in r²SCAN, and count where it finds them clearly lower. A still lower one isn't ruled out. At a charge of −6 the correction for the cell's size is 2.0 eV. It takes the charge as a point, and hasn't been tested here at so high a charge, so what rests on that state is less sure than usual.", "This method gives each carrier all of its band edge's move from r²SCAN to HSE06, or none of it, though a carrier may really take a part. Carriers that several atoms near the defect share, or that spread widely only in the larger supercell, are given none, which may leave the calculated state too low at a charge of +2 and 0. So the energy at a charge of +2 or 0 turns on that, and isn't settled. That leaves the list of stable charges and the level (+2/+1) unsettled.", "The closed shell at a charge of 0 came out unstable beside a stable open one, from whose structure it wasn't started. So a lower form or spin of it may have been missed, and its energy and levels aren't settled. That charge may be the lowest in mid-gap, so the energy there isn't settled.", "These numbers aren't settled, and are only for information. The charges that came out stable are +2, +1, −2 and −6. With the Fermi level at the valence-band top, the formation energy came out at 5.10 eV at a charge of +2, 6.38 eV at +1 and 8.09 eV at 0. Counted from the valence-band top, the runs put the level (+2/+1) at 1.28 eV and the level (+1/−2) at 1.49 eV. In mid-gap the formation energy came out at 7.76 eV.", "With the Fermi level at the valence-band top, the formation energy is 18.64 eV at a charge of −5. By these runs that charge is never stable.", "The size correction reaches 2.0 eV in the first supercell, so the energy at a charge of −6 is less sure. Each charge's spin was chosen at a k-point that splits degenerate levels, and in PBEsol unless another came close there, so a higher one may be the true one. Only the nearest neighbours are listed, so longer bonds may be left out. In such a compound of W, HSE06's gap may be too wide as well as too narrow, and the levels' depths err with it. The edges' error also passes into the formation energies of charged states, and of those with a shallow or localised carrier."]}, "run_times": {"this_property": ["Our DFT code, r²SCAN single point, 12 runs: from 5 s (16 atoms, 48 k-points) to 45 s (63 atoms, 1 k-point, spin-polarised, charged cell) on 4 vCPUs, summing to 5.3 min.", "Our DFT code, HSE06 single point with band energies (16 atoms, 48 k-points, bands at 4 k-points): 72 s on 16 vCPUs (Intel Xeon).", "Our DFT code, r²SCAN single point with band energies, 2 runs (16 atoms, 96 k-points): 7 s (bands at 4 k-points) and 13 s (bands at 14 k-points) on 4 vCPUs.", "Our DFT code, r²SCAN DFPT Γ-point phonons, permittivity and Born charges with their ground state (16 atoms, 72 k-points, further k-points of its own for the field's response): 84 s on 16 vCPUs (Intel Xeon).", "pydefect, finite-size charge corrections, 103 runs: 2 to 5 s each on 4 vCPUs, summing to 4.5 min.", "Its runs, timed or not, include those on the perfect crystal, and any on an element, but not those behind its hull of competing phases."]}}